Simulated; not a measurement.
{"formula": "C11H14N2O5", "space_group": "P2_1", "property": "effective masses", "method": {"name": "r²SCAN+rVV10 without spin–orbit coupling or phonons, as the bare bands' conductivity masses, averaged over each edge's carriers at 300 K", "program": "The DFT code and BoltzTraP2 26.3.1"}, "notes": ["A carrier's mass is the harmonic mean over directions.", "The distance to the next band is the least at one k-point, among the states within 0.1 eV of the edge.", "A density-of-states mass gives the effective density of states at 300 K, and can lie under the conductivity mass where a band isn't parabolic.", "Values are capped at 50 mₑ. A heavier mass is only rough, and the interpolation's noise can make it far too light.", "Coordinates of k are in the reciprocal axes of the conventional cell.", "The remaining notes are on the crystal's structure and ground state.", "In a crystal of molecules, the gap in r²SCAN+rVV10 was typically 35 to 45% narrower than by G₀W₀ in our tests."], "values": {"electron_mass_mₑ": 3.5, "electron_masses_by_direction_mₑ": {"along a": 1.7, "along b": 3.4, "along c": "over 50"}, "electron_density_of_states_mass_mₑ": 5.4, "effective_density_of_conduction_states_at_300_K_per_cm3": 3.2e+20, "conduction_bottom_at": "zone-boundary point k = (0, 0.5, 0.5)", "distance_to_the_next_conduction_band_eV": 0.0, "hole_mass_mₑ": "over 50", "hole_masses_by_direction_mₑ": {"along a": 32, "along b": 48, "along c": "over 50"}, "hole_density_of_states_mass_mₑ": 17, "effective_density_of_valence_states_at_300_K_per_cm3": 1.7e+21, "valence_top_at": "zone-boundary point k = (0, 0, 0.5)", "distance_to_the_next_valence_band_eV": 0.0}, "structure": {"cell": {"a": 7.117, "b": 5.249, "c": 15.113, "beta": 90.55}, "sites": [["C", "2a", -0.0046, 0, 0.0929], ["C", "2a", 0.1906, 0.9374, 0.2656], ["C", "2a", 0.2024, 0.9671, 0.1161], ["C", "2a", 0.2138, 0.93, 0.4326], ["C", "2a", 0.2473, 0.6765, 0.2293], ["C", "2a", 0.2472, 0.9702, 0.7094], ["C", "2a", 0.313, 0.989, 0.3466], ["C", "2a", 0.3338, 0.0596, 0.0452], ["C", "2a", 0.361, 0.3349, 0.6212], ["C", "2a", 0.4224, 0.9729, 0.7572], ["C", "2a", 0.4444, 0.6437, 0.2655], ["H", "2a", 0.0384, 0.7027, 0.9081], ["H", "2a", 0.0361, 0.417, 0.9715], ["H", "2a", 0.0416, 0.9593, 0.2794], ["H", "2a", 0.0927, 0.4086, 0.8576], ["H", "2a", 0.1022, 0.0718, 0.4406], ["H", "2a", 0.1023, 0.1631, 0.6105], ["H", "2a", 0.1573, 0.5194, 0.2499], ["H", "2a", 0.1918, 0.5832, 0.4783], ["H", "2a", 0.3124, 0.9458, 0.488], ["H", "2a", 0.3042, 0.9642, -0.0175], ["H", "2a", 0.316, 0.2645, 0.0366], ["H", "2a", 0.3611, 0.1865, 0.348], ["H", "2a", 0.4488, 0.832, 0.8078], ["H", "2a", 0.4787, 0.0198, 0.065], ["O", "2a", 0.1182, 0.8187, 0.7202], ["O", "2a", 0.1345, 0.681, 0.4299], ["O", "2a", 0.2406, 0.7019, 0.1357], ["O", "2a", 0.2471, 0.0993, 0.1954], ["O", "2a", 0.339, 0.4941, 0.5621], ["N", "2a", 0.2286, 0.1601, 0.6445], ["N", "2a", 0.4743, 0.8197, 0.3311]], "relaxed_in": "r²SCAN+rVV10", "starting_structure": "a measured one from the Crystallography Open Database"}, "ground_state": {"method": "r²SCAN+rVV10", "program": "dft", "energy_above_hull_meV_per_atom": 192, "magnetic_order": "none"}, "notes_on_the_results": {"notes": ["Electrons, whose edge lies at the zone-boundary point k = (0, 0.5, 0.5): 1.74 mₑ along a, 3.42 along b and 4900 along c, with a harmonic mean of 3.46. Their density-of-states mass, with all bands and valleys, is 5.42 mₑ. Two bands meet at the edge, to within 5 meV.", "Holes, whose edge lies at the zone-boundary point k = (0, 0, 0.5): 31.5 mₑ along a, 48.4 along b and 310 along c, with a harmonic mean of 54. Their density-of-states mass, with all bands and valleys, is 16.7 mₑ. At the edge's own wavevector, the next band lies 0.08 eV lower. Among the states within 0.1 eV of the edge, that vertical distance falls to zero.", "The remaining notes are on the crystal's structure and ground state.", "Its volume ends 7% smaller than in the measured structure from which it began. The calculation leaves out thermal and zero-point expansion."], "on_the_method": {"known_error": "We have no test on crystals of molecules or on bands as narrow as its electrons' and holes', whose masses depend strongly on the functional, and whose real carriers often hop as small polarons."}}, "run_times": {"this_property": ["r²SCAN+rVV10 single point with band energies, 6 runs (64 atoms, 24 k-points): from 8 s (bands at 1 k-point) to 2.5 min (bands at 320 k-points) on 16 vCPUs, summing to 6.9 min.", "BoltzTraP2, band interpolation and Boltzmann transport (64 atoms, 8 bands, 256 irreducible k-points): 3 s on 4 vCPUs (AMD EPYC).", "Together these used 1.8 vCPU-hours."]}}